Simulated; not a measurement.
{"formula": "MgGaAlTe3Se", "space_group": "P1", "property": "band gap", "method": {"name": "HSE06, without phonons or spin–orbit coupling, but for the values that name the coupling", "program": "dft", "known_error": "In our tests on 150 semiconductors to which it gave 1 to 4 eV, HSE06 missed the measured gap by 0.3 eV on average, and was up to about 1 eV too narrow in ionic ones."}, "notes": ["HSE06's band edges were sought on its k-mesh, at points where the ground state's bands lie at or near their edges, and where its own levels pointed to a narrower gap. So a place that symmetry doesn't fix is usually taken from those bands, and is only rough.", "The change that spin–orbit coupling makes to the gap is from HSE06 made self-consistent with it.", "In our tests on 16 gaps under 4 eV, HSE06 with the coupling was 0.2 eV narrower than measured on average, and it can be 1 eV narrower in an ionic crystal.", "Coordinates of k are in the reciprocal axes of the conventional cell."], "structure": {"cell": {"a": 6.045, "b": 6.12, "c": 7.111, "alpha": 115.19, "beta": 113.92, "gamma": 90.94}, "sites": [["Mg", "1a", 0, 0, 0], ["Ga", "1a", 0.4735, 0.4727, 0.9912], ["Al", "1a", 0.2389, 0.712, 0.4775], ["Te", "1a", 0.0914, 0.5681, 0.7147], ["Te", "1a", 0.5966, 0.1132, 0.7126], ["Te", "1a", 0.8517, 0.858, 0.2654], ["Se", "1a", 0.377, 0.3757, 0.2534]], "relaxed_in": "r²SCAN+rVV10", "starting_structure": "a calculated one from the Open Quantum Materials Database"}, "values": {"band_gap_eV": 2.39, "gap_type": "indirect", "valence_top_at": "near k = (0.24, −0.04, 0.14)", "conduction_bottom_at": "zone-boundary point k = (0, 0, 0.5)", "least_direct_gap_eV": 2.58, "least_direct_gap_at": "zone-boundary point k = (0.5, 0.5, −0.5)", "band_gap_with_spin_orbit_eV": 2.16, "least_direct_gap_with_spin_orbit_eV": 2.35}, "ground_state": {"method": "r²SCAN+rVV10", "program": "dft", "energy_above_hull_meV_per_atom": 27, "band_gap_eV": 1.93, "band_gap_with_spin_orbit_eV": 1.73, "magnetic_order": "none"}, "run_times": {"this_property": ["HSE06 single point with band energies, 2 runs (7 atoms): 19 s (3×3×3 k-mesh, bands at 4 k-points) and 34 s (48 k-points, bands at 6 k-points) on 16 vCPUs (AMD EPYC).", "HSE06+SOC single point with band energies (7 atoms, 3×3×3 k-mesh, bands at 4 k-points): 2.8 min on 16 vCPUs (AMD EPYC).", "Together these used 58 vCPU-minutes."]}}